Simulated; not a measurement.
{"formula": "MgGaAlO4", "space_group": "Imma", "property": "band gap", "method": {"name": "HSE06, without phonons or spin–orbit coupling, but for the values that name the coupling", "program": "dft", "known_error": "In our tests on crystals other than halides to which it gave 4 to 6 eV, HSE06 missed 14 measured band gaps by 0.4 eV on average, nearly always too narrow, and 28 edges of absorption by as much, either way."}, "notes": ["HSE06's band edges were sought on its k-mesh, at points where the ground state's bands lie at or near their edges, and where its own levels pointed to a narrower gap. So a place that symmetry doesn't fix is usually taken from those bands, and is only rough.", "Coordinates of k are in the reciprocal axes of the conventional cell."], "caution": "The crystal's structure or ground state is in some doubt; see the notes after the results.", "structure": {"cell": {"a": 5.724, "b": 5.784, "c": 8.156}, "sites": [["Mg", "4c", 0.25, 0.25, 0.25], ["Ga", "4e", 0, 0.25, 0.635], ["Al", "4a", 0, 0, 0], ["O", "8h", 0, 0.0073, 0.2308], ["O", "8i", 0.2289, 0.25, 0.9993]], "relaxed_in": "r²SCAN", "starting_structure": "a calculated one from the Alexandria database"}, "values": {"band_gap_eV": 5.29, "gap_type": "indirect, but nearly direct", "valence_top_at": "near k = (0, 0.28, 0)", "conduction_bottom_at": "Γ", "least_direct_gap_eV": 5.3, "least_direct_gap_at": "Γ", "band_gap_with_spin_orbit_eV": 5.29}, "ground_state": {"method": "r²SCAN", "program": "dft", "energy_above_hull_meV_per_atom": 18, "band_gap_eV": 4.18, "magnetic_order": "none"}, "notes_on_the_results": {"notes": ["Spin–orbit coupling doesn't change the gap in r²SCAN on this structure, and so is taken not to change HSE06's.", "The remaining notes are on the crystal's structure and ground state.", "The crystal lies 18 meV per atom above another structure of this formula, one from OQMD in space group P4_122."]}, "run_times": {"this_property": ["HSE06 single point with band energies (14 atoms, 48 k-points, bands at 3 k-points): 13 s on 16 vCPUs (AMD EPYC).", "r²SCAN+SOC single point with band energies (14 atoms, 4×4×4 k-mesh, with a search for the band edges over many further k-points): 9 s on 16 vCPUs (AMD EPYC).", "Together these used 5.9 vCPU-minutes.", "Of these, the runs added for a study of the band edges with spin–orbit coupling (methods run: r²SCAN+SOC) used 2.4 vCPU-minutes.", "A calculation may also rest on runs that weren't added for it."]}}